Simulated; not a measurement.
{"reaction": "Mo(PF3)3 → Mo(PF3)2 + PF3", "what": "Loss of PF3 from tris(trifluorophosphine)molybdenum as a neutral molecule, in the gas", "ligands": {"PF3": "trifluorophosphine"}, "about": "Each species is calculated as one uncharged molecule in vacuum, in its lowest form found, whatever its form in a real solid, liquid or vapour. Molecules are chosen to fill series, and some have never been made.", "series": ["Loss of PF3 from M(PF3)3 as a neutral molecule, in the gas", "Loss of PF3 from Mo(PF3)ₙ as a neutral molecule, in the gas"], "method": {"program": "The DFT code, in Gaussian basis sets, with all electrons and scalar relativity (X2C).", "structures": "Shapes, conformers and spins were searched with the learned potential OrbMol-v2. The lowest few of each spin were then relaxed in PBE0-D3(BJ), which also gave the harmonic vibrations. That used x2c-TZVPPall on C and H, and the energies' basis on other atoms.", "energies": "Single points on those structures, each with a search for lower electronic states, in x2c-TZVPPall (quadruple zeta from K on) with added diffuse functions, and with no counterpoise correction. Open shells are unrestricted, and so is a singlet where that lowers it. Each species has the spin that is lowest in ωB97M-V, which is the main method. ωB97M(2) is a double hybrid. Its second-order term can fail badly for a partly filled d shell, above all in the first row.", "CCSD(T)": "On restricted Hartree–Fock orbitals, in x2c-TZVPPall, plus MP2's change on going to x2c-QZVPPall with added diffuse functions. Hf to Hg instead have cc-pwCVTZ-PP and cc-pwCVQZ-PP, with core potentials. The valence is correlated, with any shells just under it, and the rest is frozen. It isn't extrapolated to a complete basis.", "thermal_terms": "An ideal gas at 1 bar, of rigid rotors with PBE0-D3(BJ)'s unscaled harmonic vibrations. The entropy of modes under about 100 cm⁻¹ is damped by Grimme's formula. Only one conformer counts, so entropies and free energies of floppy molecules are rough. All the methods share these terms, and the spin–orbit shift.", "charges_and_bond_orders": "Intrinsic charges and spin populations come from the DFT code's own form of intrinsic atomic orbitals, and bond orders are Wiberg–Mayer indices in similar orbitals.", "spin_orbit_coupling": "Its shift is that of self-consistent two-component PBE0, in a triple-zeta basis with spin–orbit core potentials on heavy atoms. A light degenerate radical has its first-order lowering instead, and a free F, Cl or Br atom has its hydride's shift plus that lowering (an atom's from the DFT code's built-in PBE atom)."}, "check_against_measurements": "On 25 measured binding enthalpies of neutral ligands (mostly CO on transition metals, and amines and ethers on group 13), ωB97M-V is off by a mean of 13 kJ/mol (12%), and misses the marks that were set beforehand. Its changes between like molecules are 52% off, and 23 of the 27 clear ones have the right sign. The other methods' mean errors are PBE0-D3(BJ) 14% (a miss), r²SCAN-D4 17% (a miss), ωB97M(2) 27% (a miss), CCSD(T) 9.9% on 18. CCSD(T)'s leaves out 2 cases with a free Cu atom or opposed spins, withheld by a rule made after this check showed that such values can be far off.", "check_of_the_search": "Of 139 random reactions that were searched again, with 2.5 times the effort and other random starts, 0 of 263 species and 2 of 32 saddles came out over 4 kJ/mol lower. The largest fall in a barrier was 41 kJ/mol (13%). The reaction enthalpies moved by a mean of 0.1 kJ/mol (0.04%). That leaves out 1 whose repeat hadn't ended.", "doubts": ["Some of these results are doubtful; see the notes after them."], "products_less_reactants": {"enthalpy_at_298_K_kJ_per_mol": {"ωB97M-V": 243.4, "PBE0-D3(BJ)": 264.3, "r²SCAN-D4": 268.1, "ωB97M(2)": 270.0, "CCSD(T)": 264.9}, "agreement": "The 5 values agree on its sign. They span 27 kJ/mol, or 11% of ωB97M-V's.", "its_parts_kJ_per_mol": {"ωB97M-V electronic energy": 251.5, "spin–orbit shift": -0.3, "PBE0-D3(BJ) zero-point energy": -8.7, "heating to 298 K": 0.9}, "PBE0-D3(BJ)_entropy_at_298_K_J_per_mol_K": 205, "ωB97M-V_Gibbs_energy_at_1_bar_kJ_per_mol": {"298 K": 182, "500 K": 139, "700 K": 96}, "D3(BJ)_dispersion's_part_of_PBE0's_value_kJ_per_mol": 19.6}, "the_broken_bond_in_PBE0-D3(BJ)": {"ligand": "PF3", "distances_Å": {"Mo–P": 2.197}, "bond_order": 1.25, "relaxed_force_constant_N_per_m": 289, "ligand's_intrinsic_charge_e": 0.12, "ligand's_Bader_charge_e": -0.18, "electronic_energy_to_part_the_unrelaxed_fragments_kJ_per_mol": 284, "their_relaxation_afterwards_kJ_per_mol": {"the rest": -12, "the ligand": -1}}, "ceilings_on_the_rate": {"method": "A rough ceiling, as no path was searched: the equilibrium constant, times the rate at which the two products would rejoin if every collision of hard spheres 5 Å across did so, and at most kT/h. A barrier to rejoining, a change of spin or the need to line up makes the real rate lower, perhaps by powers of ten. It's the forward rate alone, in the high-pressure limit, so a small molecule at a reactor's pressure can be far slower, and a surface far faster. The rates aren't checked against measurements, and an error of 10 kJ/mol changes one 8-fold at 300 °C. The methods share their entropies, whose error can be tenfold too, and isn't in the spread.", "200 °C": {"log10_of_the_rate_per_s": {"ωB97M-V": -6.3, "PBE0-D3(BJ)": -8.6, "r²SCAN-D4": -9.0, "ωB97M(2)": -9.2, "CCSD(T)": -8.7}, "spread_across_methods_in_powers_of_ten": 2.9, "in_ωB97M-V": {"set_by": "the products' parting", "ΔH_kJ_per_mol": 241, "log10_of_the_prefactor_of_exp(−ΔH/RT)_per_s": 20.4}}, "300 °C": {"log10_of_the_rate_per_s": {"ωB97M-V": -1.6, "PBE0-D3(BJ)": -3.5, "r²SCAN-D4": -3.8, "ωB97M(2)": -4.0, "CCSD(T)": -3.6}, "spread_across_methods_in_powers_of_ten": 2.4, "in_ωB97M-V": {"set_by": "the products' parting", "ΔH_kJ_per_mol": 240, "log10_of_the_prefactor_of_exp(−ΔH/RT)_per_s": 20.3}}, "400 °C": {"log10_of_the_rate_per_s": {"ωB97M-V": 1.7, "PBE0-D3(BJ)": 0.1, "r²SCAN-D4": -0.2, "ωB97M(2)": -0.4, "CCSD(T)": 0.0}, "spread_across_methods_in_powers_of_ten": 2.1, "in_ωB97M-V": {"set_by": "the products' parting", "ΔH_kJ_per_mol": 239, "log10_of_the_prefactor_of_exp(−ΔH/RT)_per_s": 20.2}}}, "species": [{"species": "Mo(PF3)3", "name": "tris(trifluorophosphine)molybdenum", "formula": "F9MoP3", "spin": "singlet", "spins_tried": ["singlet", "triplet", "quintet"], "starts_relaxed": {"by the learned potential": 42, "by DFT, until clearly higher": 6}, "in_PBE0-D3(BJ)": {"bonds_to_the_centre": [{"ligand": "PF3", "count": 3, "distances_Å": {"Mo–P": 2.197}, "bond_order": 1.25, "relaxed_force_constant_N_per_m": 289, "ligand's_intrinsic_charge_e": 0.12}], "angles_degrees": {"P–Mo–P": [88, 89]}, "centre's_charge_e": {"intrinsic": -0.35, "Bader": 0.55}, "dipole_moment_D": 5.56, "highest_filled_level_eV": -7.12, "orbital_gap_eV": 4.47, "zero_point_energy_kJ_per_mol": 86.0, "entropy_at_298_K_J_per_mol_K": 505, "strongest_harmonic_infrared_bands_[cm⁻¹,km/mol]": [[529, 262], [839, 557], [851, 729], [876, 498], [962, 356]], "atoms_Å": "Mo 0.000 0.000 0.000; F 1.712 2.308 -1.546; P 0.325 1.562 -1.510; F 0.297 1.159 -3.032; F -0.569 2.835 -1.642; F -0.950 1.199 2.882; P -0.308 1.580 1.495; F -1.174 2.854 1.239; F 0.950 2.327 2.079; F -2.939 1.422 -0.629; P -2.147 0.088 -0.458; F -2.670 -0.606 -1.771; F -3.163 -0.603 0.528"}}, {"species": "Mo(PF3)2", "name": "bis(trifluorophosphine)molybdenum", "formula": "F6MoP2", "spin": "triplet", "⟨S²⟩_in_ωB97M-V": 2.008, "spins_tried": ["singlet", "triplet", "quintet"], "electronic_energies_of_other_low_spins_over_this_one_kJ_per_mol": {"singlet": {"ωB97M-V": 1.6, "PBE0-D3(BJ)": 7.9, "r²SCAN-D4": 4.2, "ωB97M(2)": -0.2}, "quintet": {"ωB97M-V": 37.4, "PBE0-D3(BJ)": 35.2, "r²SCAN-D4": 42.1, "ωB97M(2)": 52.4}}, "starts_relaxed": {"by the learned potential": 54, "by DFT, until clearly higher": 5}, "in_PBE0-D3(BJ)": {"bonds_to_the_centre": [{"ligand": "PF3", "count": 2, "distances_Å": {"Mo–P": 2.211}, "bond_order": 1.27, "relaxed_force_constant_N_per_m": 233, "ligand's_intrinsic_charge_e": 0.09}], "angles_degrees": {"P–Mo–P": [82]}, "centre's_charge_e": {"intrinsic": -0.17, "Bader": 0.45}, "centre's_intrinsic_spin_population": 2.07, "dipole_moment_D": 5.71, "highest_filled_level_eV": -5.79, "orbital_gap_eV": 3.12, "zero_point_energy_kJ_per_mol": 54.8, "entropy_at_298_K_J_per_mol_K": 437, "strongest_harmonic_infrared_bands_[cm⁻¹,km/mol]": [[491, 269], [801, 690], [822, 140], [853, 106], [926, 448]], "atoms_Å": "Mo 0.000 0.000 0.000; F -2.637 -1.704 -0.921; P -1.339 -0.976 -1.463; F -0.855 -2.160 -2.372; F -2.066 -0.165 -2.592; F 0.745 0.081 -3.288; P 1.145 0.485 -1.826; F 1.428 2.002 -2.153; F 2.639 -0.014 -1.927"}}, {"species": "PF3", "name": "phosphorus trifluoride", "formula": "F3P", "smiles": "FP(F)F", "spin": "singlet"}], "notes_on_the_results": {"doubts": ["In ωB97M-V the singlet of Mo(PF3)2 is only 2 kJ/mol higher, which is too little to be sure of its spin."]}, "run_times": ["search over shapes, conformers and spins, with the learned potential OrbMol-v2, 3 runs (4 to 13 atoms): 13 to 67 s each on 4 vCPUs (AMD EPYC, Intel Xeon).", "PBE0-D3(BJ) relaxations and vibrations, in the DFT code, 2 runs (9 to 13 atoms): 1,857 to 2,149 s each on 8 vCPUs (AMD EPYC).", "single points in four functionals, with PBE0's charges and bond orders, in the DFT code, 4 runs (9 to 13 atoms): 124 to 321 s each on 8 vCPUs (AMD EPYC).", "PBE0-D3(BJ) relaxations and vibrations, in the DFT code (4 atoms): 23 s on 4 vCPUs (AMD EPYC).", "single points in four functionals, with PBE0's charges and bond orders, in the DFT code (4 atoms): 13 s on 4 vCPUs (AMD EPYC).", "PBE0 single points without and with spin–orbit coupling, in the DFT code (13 atoms): 28 s on 8 vCPUs (AMD EPYC).", "CCSD(T) in a triple-zeta basis, and MP2 in a quadruple-zeta one, in the DFT code (13 atoms): 33 s on one H100.", "PBE0 single points without and with spin–orbit coupling, in the DFT code, 2 runs (4 to 9 atoms): 4 to 166 s each on 4 vCPUs (AMD EPYC).", "CCSD(T) in a triple-zeta basis, and MP2 in a quadruple-zeta one, in the DFT code, in which at least one calculation stopped for want of memory (9 atoms): 863 s on 16 vCPUs (AMD EPYC).", "CCSD(T) in a triple-zeta basis, and MP2 in a quadruple-zeta one, in the DFT code (9 atoms): 1,249 s on 32 vCPUs (AMD EPYC).", "CCSD(T) in a triple-zeta basis, and MP2 in a quadruple-zeta one, in the DFT code (4 atoms): 8 s on 4 vCPUs (AMD EPYC).", "PBE0-D3(BJ) single points of the two unrelaxed fragments, in the DFT code (9 atoms): 16 s on 8 vCPUs (AMD EPYC)."]}